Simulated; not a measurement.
{"title": "Selective deposition: a molecule's loss from a full layer of HCOOH [formic acid] on bare Ru(0001), by heat", "notation": "A star marks what is bound to the surface. Where an atom or a bond is called the face's, it may be the layer's.", "scope": "Only a few sorts of loss were searched, and “the by-product” is whatever leaves the layer. The molecule's going back as it came isn't among them. What a scission leaves on the metal wasn't followed further. No other isomer of what leaves was searched.", "series": [{"series": "Selective deposition: a molecule's loss from a layer of HCOOH [formic acid] on each surface, by heat", "what_changes": "the surface"}, {"series": "Selective deposition: a molecule's loss from a layer of each inhibitor on bare Ru(0001), by heat", "what_changes": "the inhibitor"}], "method": {"slab": "The slab was cut from the bulk crystal, with 4 atomic layers. The lowest 2 are held at the bulk's places. Its pattern was then repeated in a wider cell. It carries a layer of CHO₂ from HCOOH, held by O–Ru bonds (HCOOH → CHO₂* + ½ H₂), with 12 in the cell, or 7.6 per nm². Learned potentials proposed that packing, and it's full by our own criterion. For each sort of loss up to three molecules were tried, from the half that the potential finds better held (or the nearest pairs, for a disulfide), and the easiest is given. A weaker one may go sooner, and the last ones later. For this record DFT relaxed all but the 50 held atoms of the slab's 148 (Ru₁₀₀C₁₂H₁₂O₂₄), in a periodic cell of 13.49 by 13.49 Å at 120° (1.57 nm²) that is 25 Å high.", "dft": "Plane-wave PAW DFT, with a cutoff of 540 eV (around which the plane waves fade out), a 2×2 mesh of k-points shifted from Γ by 0.5 and 0.5 of a step, Gaussian smearing of 0.2 eV and a dipole correction. Each gas is one molecule in a box, at the same cutoff. Structures were converged on r²SCAN+rVV10's own forces, to 0.03 eV/Å unless a doubt says otherwise, by our optimiser, in which a learned potential only chooses the next point. Each energy is then a single point with a search for lower electronic states, magnetic ones included. The values in optB88-vdW, rev-vdW-DF2 and RPBE are such single points on r²SCAN+rVV10's structures, and not those methods' own minima or saddles. RPBE has no dispersion term, so can put a state that dispersion binds, as it does a large adsorbed molecule, far too high.", "search_for_reactions": "The sorts of reaction were chosen by rule, from the molecule's groups and the face's sites. Each was searched with the potential PET-MAD (PET-MAD-S 1.6, learned from r²SCAN without spin), with D3(BJ) added, from many conformers at a few sites of each kind, by climbing from half-made bonds and by driving them. DFT followed the likeliest paths of the likeliest sorts, going by their tops and by how firmly their products are held. A product is its own path's, and a lower one may lie at another site. A saddle has a negative curvature in DFT, and was followed down on both sides. No barrier was searched for between the layer and a path's own start. A lower path, or another reaction altogether, may exist.", "warnings": "The optimiser's points go through the program's interface for dynamics, which can warn of a trajectory's energy whenever the search jumps to an unrelated structure. A real change of electronic state at a given structure shows against its single point, and is then listed as a doubt.", "states": "All of these are r²SCAN+rVV10's, unless a key names another method. An atom's number is its place in the cell, and a bonded neighbour is any atom within about 1.3 times the sum of the covalent radii, which at a saddle can be a mere contact. Energies count from the surface before the step, with any arriving gas far away. An imaginary wavenumber is from DFT's curvature along a direction that the optimiser's model gave, so its size is a lower limit. Where a molecule has no bound empty level, its LUMO is a state of its box. The dipole is the whole cell's, and is positive where its positive end is on top. Lists of vibrations hold the other atoms still, and so can give a smaller imaginary one. Positions are those of the molecule and the atoms that hold it, with the vacuum along +z."}, "known_errors": ["This method's transition states missed our check against measurements: r²SCAN+rVV10 put 18 of 19, mostly of small molecules on silicon and metals, lower against the gas than experiments do, and was off by 0.38 eV on average (76% of their mean size, or 3.7 decades in a rate at 250 °C), and rev-vdW-DF2 by 0.30 eV (59%). A second check judged r²SCAN+rVV10's mean errors by pass marks that we fixed beforehand. Its measurements are mostly of small molecules, and its desorptions mostly of weakly bound ones, near 200 K. The 55 free-energy barriers to desorption from metals were 22% off, mostly too high, which passes, but is no better than guessing one value for all (rev-vdW-DF2 was 30% off, mostly too low, and misses). Without Au and Ag r²SCAN+rVV10's error is 32%, which would miss. The 31 on bare oxides and graphite were 18% off, which passes (rev-vdW-DF2 was 29% off, and misses). The 20 prefactors of desorption were 1.5 decades off, mostly too high, which only just passes, but is no better than guessing one value for all. The 16 free-energy barriers to a first reaction on metals were 26% off, mostly too low, which misses (rev-vdW-DF2 was 26% off, mostly too low, and misses). The 14 free-energy barriers to a layer's decomposition on metals were 51% off, mostly too high, which misses, and is no better than guessing one value for all (rev-vdW-DF2 was 50% off, and misses). The worst was four times too high, in a perfect layer that left its fragments no free site, and 3 more layers gave no value. The 10 chances that a precursor reacts at a collision were 4.2 decades off, too high in 8, which misses, and is no better than guessing one value for all (rev-vdW-DF2 was 4.0 decades off, too high in 8, and misses). About half of those references are our estimates from the dose that saturates a face, whereas the calculation is for its best site. The 12 chances that H₂ or CH₄ reacts at a collision with a metal were 1.6 decades off, too high in 12, which passes (rev-vdW-DF2 was 1.0 decades off, too high in 10, and passes). The 43 full layers' densities were 27% off, which misses. On metals the outcome was right for 42 of 43 molecules that react on heating, and 18 of 27 that leave whole, which misses. Another 5 of its slowest cases hadn't ended. No rate was checked for a precursor of Mo, Ru or Hf, on a native oxide, or for any precursor on a layer.", "Outside the rates, energies are electronic ones, extrapolated to no smearing, with no zero-point, thermal or entropy terms and no spin–orbit coupling. They hold for this slab and coverage, and the slab's size wasn't varied for this case.", "The layer is one small, perfect patch, and its neighbours' rearranging adds noise to every energy. A molecule beside a gap, a step or an earlier loss may go much sooner. One that has made further bonds to the face or to its neighbours, which this layer leaves out, may go much later.", "These are calculated steps on ideal slabs, and no forecast of whether or where a film grows, even where the methods agree. A rule that we built on such steps called 22 of 50 published cases of selective deposition rightly (44%), where always saying “no selectivity” gets 25."], "doubts": ["Some of these results are doubtful; see the notes after them."], "reactions": [{"sort": "C–H scission", "equation": "CHO₂* → H* + CO₂", "reacting_bonds": {"where_the_path's_search_began": "with the H brought to a Ru atom bonded to nine Ru, for the first molecule that was tried", "bonds_to_break": ["C106–H108"], "pairs_that_the_search_drew_together": ["H108–Ru93"], "bonds_free_to_break_or_stay": ["O105–Ru97", "O107–Ru92"]}, "outcome": "One saddle was found on the path.", "doubts": ["Some of these results are doubtful; see the notes after them."], "values": [{"quantity": "energy of the highest saddle, from the surface before it", "eV": {"optB88-vdW": 1.1, "rev-vdW-DF2": 0.94, "RPBE": 1.14}}, {"quantity": "reaction energy with all the products on the surface, from the surface before it", "eV": {"optB88-vdW": 1.04, "rev-vdW-DF2": 0.88, "RPBE": 1.1}}, {"quantity": "reaction energy with the by-product in the gas, from the surface before it", "eV": {"optB88-vdW": 0.99, "rev-vdW-DF2": 0.89, "RPBE": -0.35}}, {"quantity": "desorption energy of the by-product, which includes the surface's relaxation afterwards, with no barrier searched for", "eV": {"r²SCAN+rVV10": 0.24, "optB88-vdW": -0.04, "rev-vdW-DF2": 0.01, "RPBE": -1.44}, "agreement": "The slab's 3 methods with dispersion disagree on the sign, and span 0.28 eV, or 117% of r²SCAN+rVV10's value. RPBE, without dispersion, has the opposite sign to r²SCAN+rVV10."}], "states": [{"state": "the path's start", "is": "a minimum", "energy_eV": 0.66, "lengths_Å": {"H108–Ru93": 2.06, "O105–Ru97": 2.08, "O107–Ru92": 2.09}, "other_bonds_since_the_reactants": "Ru93–C106 and Ru97–C106 formed"}, {"state": "the saddle", "is": "a saddle", "lengths_Å": {"C106–H108": 1.67, "H108–Ru93": 1.64, "O105–Ru97": 2.1, "O107–Ru92": 2.11}, "imaginary_wavenumber_per_cm": 523, "bonded_neighbours_Å": {"Ru92": "O107 2.11, C106 2.34, 9 Ru at 2.54 to 2.76", "Ru93": "H108 1.64, C106 2.20, 9 Ru at 2.61 to 2.74", "Ru97": "O105 2.10, C106 2.29, 9 Ru at 2.53 to 2.76", "O105": "C106 1.27, Ru97 2.10", "C106": "O105 1.27, O107 1.27, Ru93 2.20, Ru97 2.29, Ru92 2.34", "O107": "C106 1.27, Ru92 2.11", "H108": "Ru93 1.64"}, "bader_charges_e": {"Ru92": 0.26, "Ru93": 0.14, "Ru97": 0.26, "O105": -1.12, "C106": 1.44, "O107": -1.13, "H108": -0.06}, "work_function_eV": 3.85, "dipole_e_Å": 1.07}, {"state": "the path's end", "is": "a minimum", "lengths_Å": {"C106–H108": 2.07, "H108–Ru93": 1.6, "O105–Ru97": 2.1, "O107–Ru92": 2.1}, "bonded_neighbours_Å": {"Ru92": "O107 2.10, C106 2.31, 9 Ru at 2.54 to 2.75", "Ru93": "H108 1.60, C106 2.16, 9 Ru at 2.64 to 2.74", "Ru97": "O105 2.10, C106 2.27, 9 Ru at 2.53 to 2.75", "O105": "C106 1.27, Ru97 2.10", "C106": "O105 1.27, O107 1.28, Ru93 2.16, Ru97 2.27, Ru92 2.31", "O107": "C106 1.28, Ru92 2.10", "H108": "Ru93 1.60"}, "bader_charges_e": {"Ru92": 0.26, "Ru93": 0.16, "Ru97": 0.27, "O105": -1.12, "C106": 1.39, "O107": -1.12, "H108": -0.06}, "work_function_eV": 3.87, "dipole_e_Å": 1.06, "other_bonds_since_the_reactants": "Ru92–C106, Ru93–C106 and Ru97–C106 formed"}, {"state": "the surface after the step", "is": "a minimum", "lengths_Å": {"H108–Ru93": 1.91}, "bonded_neighbours_Å": {"Ru92": "H108 1.92, 9 Ru at 2.52 to 2.72", "Ru93": "H108 1.91, 9 Ru at 2.54 to 2.71", "Ru97": "H108 1.89, 9 Ru at 2.54 to 2.72", "H108": "Ru97 1.89, Ru93 1.91, Ru92 1.92"}, "bader_charges_e": {"Ru92": 0.11, "Ru93": 0.1, "Ru97": 0.1, "H108": -0.28}, "work_function_eV": 3.68, "dipole_e_Å": 1.22, "other_bonds_since_the_reactants": "Ru92–H108 and Ru97–H108 formed"}, {"state": "the leaving gas", "is": "a molecule of CO₂", "bonded_neighbours_Å": {"O105": "C106 1.16", "C106": "O107 1.16, O105 1.16", "O107": "C106 1.16"}, "bader_charges_e": {"O105": -1.17, "C106": 2.34, "O107": -1.17}, "homo_lumo_gap_eV": {"r²SCAN+rVV10": 9.0}}], "vibrations_at_its_top": {"method": "r²SCAN+rVV10, harmonic, with imaginary wavenumbers written as negative", "moving_atoms": "CHO2", "zero_point_energy_less_the_reactants_eV": -0.18, "wavenumbers_per_cm": [1896, 1460, 1135, 715, 656, 561, 333, 312, 271, 218, 214, -517]}, "positions_Å": {"the saddle": "Ru92 5.38 7.76 12.27; Ru93 2.71 7.82 12.35; Ru97 4.02 10.15 12.26; O105 3.87 9.82 14.33; C106 4.00 8.61 13.95; O107 4.93 7.83 14.33; H108 2.48 7.92 13.98", "the surface after the step": "Ru92 5.35 7.81 12.27; Ru93 2.72 7.81 12.27; Ru97 4.04 10.10 12.27; H108 4.04 8.59 13.42"}, "notes_on_the_results": {"doubts": ["The path's start lies 0.66 eV above the surface before the step. No path up to it was converged, so a higher saddle may lie there."]}}, {"sort": "C–O scission", "equation": "CHO₂* → CHO* + O*", "reacting_bonds": {"where_the_path's_search_began": "with the C brought to a Ru atom bonded to one O and nine Ru, for the first molecule that was tried", "bonds_to_break": ["C106–O105"], "pairs_that_the_search_drew_together": ["C106–Ru92"]}, "outcome": "One saddle was found on the path.", "doubts": ["Some of these results are doubtful; see the notes after them."], "values": [{"quantity": "energy of the highest saddle, from the surface before it", "eV": {"r²SCAN+rVV10": 2.16, "optB88-vdW": 1.97, "rev-vdW-DF2": 1.92, "RPBE": 2.13}, "agreement": "The slab's 3 methods with dispersion agree on the sign, and span 0.24 eV, or 11% of r²SCAN+rVV10's value. RPBE, without dispersion, has the same sign as r²SCAN+rVV10."}, {"quantity": "reaction energy with all the products on the surface, from the surface before it", "eV": {"r²SCAN+rVV10": 2.12, "optB88-vdW": 1.95, "rev-vdW-DF2": 1.9, "RPBE": 2.12}, "agreement": "The slab's 3 methods with dispersion agree on the sign, and span 0.22 eV, or 10% of r²SCAN+rVV10's value. RPBE, without dispersion, has the same sign as r²SCAN+rVV10."}], "states": [{"state": "the saddle", "is": "a saddle", "energy_eV": 2.16, "lengths_Å": {"C106–O105": 2.04, "C106–Ru92": 2.07}, "imaginary_wavenumber_per_cm": 288, "bonded_neighbours_Å": {"Ru92": "C106 2.07, 9 Ru at 2.56 to 2.72", "O105": "Ru97 1.76", "C106": "H108 1.10, O107 1.26, Ru92 2.07"}, "bader_charges_e": {"Ru92": 0.15, "O105": -0.7, "C106": 0.76}, "work_function_eV": 3.82, "dipole_e_Å": 1.12, "other_bonds_since_the_reactants": "Ru93–O107 formed, and Ru92–O107 parted"}, {"state": "the path's end", "is": "a minimum", "energy_eV": 2.12, "lengths_Å": {"C106–O105": 2.39, "C106–Ru92": 2.01}, "bonded_neighbours_Å": {"Ru92": "C106 2.01, 9 Ru at 2.57 to 2.71", "O105": "Ru97 1.72", "C106": "H108 1.11, O107 1.25, Ru92 2.01"}, "bader_charges_e": {"Ru92": 0.15, "O105": -0.67, "C106": 0.75}, "work_function_eV": 3.81, "dipole_e_Å": 1.12, "other_bonds_since_the_reactants": "Ru93–O107 formed, and Ru92–O107 parted"}], "notes_on_the_results": {"doubts": ["The path's start lies 0.67 eV above the surface before the step. No path up to it was converged, so a higher saddle may lie there."]}}], "rates": {"about": "Rates are by transition-state theory, from each named method's energies on r²SCAN+rVV10's structures, with a value for each temperature. The spread is the range of the methods' logarithms. rev-vdW-DF2 and optB88-vdW are close kin, so their agreement shows little. Gases are ideal, with their translation, rigid rotation, symmetry number and spin. Calculated vibrations are r²SCAN+rVV10's harmonic ones, of the whole molecule and of the surface's light atoms that it engages. A small imaginary one counts as real, and any under 50 cm⁻¹ is raised to that. Estimated vibrations come from a rule of ours, which turns a gas's rigid motions into soft vibrations and is fitted to calculated ones, so their prefactors are only typical ones. On 919 calculated states, most of them outside that fit, it misses the free energy's thermal part by 12% on average (about 13-fold in a rate at 280 °C), and by far more with bulky ligands, so it's shifted to match a like calculated state where there is one. Every site is taken to cover 0.2 nm², to match the calculated one, to ignore its neighbours and to trap each molecule that strikes it while it's empty. Desorption follows from that by detailed balance. “At once” marks a constant over kT/h, about 10¹³ s⁻¹, where this theory fails and no spread is given. A reaction's rate is how fast an unreacted site is converted for good, if that were its only reaction. A product can fall back until its by-product leaves, or until a further step uses it up, which is assumed to take a second. Only the time that a site spends unreacted is counted, so a rate can exceed that step's. A layer's group that leaves as a molecule counts as lost only once it's in the gas. Tunnelling, other conformers and a weakly bound molecule's free gliding are left out, so the spread isn't the whole error. These are single steps on an ideal face, and not rates of growth.", "celsius": [150, 250, 350, 450], "reactions": [{"equation": "CHO₂* → H* + CO₂", "vibrations": "calculated", "over_its_transition_state": {"log10_prefactor_per_second_at_250_C": 13.2, "arrhenius_activation_energy_eV_at_250_C": {"r²SCAN+rVV10": 0.81, "rev-vdW-DF2": 0.8, "optB88-vdW": 0.96}, "log10_rate_constant_per_second": {"rev-vdW-DF2": [3.7, 5.5, 6.8, 7.7], "optB88-vdW": [1.8, 3.9, 6.5]}}, "log10_reverse_rate_constant_per_second": {"rev-vdW-DF2": [12.5, 12.6], "optB88-vdW": [12.5, 12.6]}, "desorption_of_its_by_product": "at once", "log10_rate_per_site_per_second_if_it_were_the_only_reaction": {"rev-vdW-DF2": [3.7, 5.5, 6.8, 7.7], "optB88-vdW": [1.8, 3.9, 6.5]}}, {"equation": "CHO₂* → CHO* + O*", "note": "By r²SCAN+rVV10 at 150 °C its product mostly falls back, so its rate rests on the assumed further step, and would be higher if that is quicker, as when its parts move apart on the metal or one of them desorbs.", "vibrations": "estimated", "over_its_transition_state": {"log10_prefactor_per_second_at_250_C": 13.2, "log10_rate_constant_per_second": {"r²SCAN+rVV10": [-11.5, -6.8, -1.3], "rev-vdW-DF2": [-8.6, -4.5, -1.6, 0.4], "optB88-vdW": [-9.3, -5.0, -2.1, 0.1]}}, "log10_rate_per_site_per_second_if_it_were_the_only_reaction": {"r²SCAN+rVV10": [-23.9, -19.4, -16.3, -14.1], "rev-vdW-DF2": [-21.3, -17.3, -14.6, -12.6], "optB88-vdW": [-21.9, -17.8, -15.0]}}]}, "notes_on_the_results": {"doubts": ["In CHO₂* → CHO* + O* nothing was followed to the gas. Its products lie where the path ended, which may be far above their lowest places. So the molecule may decompose nearly as fast as it crosses that top."]}, "run_times": ["r²SCAN+rVV10 relaxation, with the learned potential PET-MAD choosing the steps, 2 runs (145 to 148 atoms): 256 to 816 s each on 16 vCPUs (AMD EPYC).", "r²SCAN+rVV10 single point, with a search for lower electronic states, 8 runs (145 to 148 atoms): 1,537 to 2,692 s each on 16 vCPUs (AMD EPYC, Intel Xeon).", "search for the step's paths with the learned potential PET-MAD and D3(BJ), 2 runs (148 atoms): 3,453 to 5,464 s each on 32 vCPUs (AMD EPYC).", "r²SCAN+rVV10 search for saddles and their ends in the DFT code, with the learned potential PET-MAD choosing the steps, 2 runs (148 atoms): 1,162 to 2,828 s each on 16 vCPUs (AMD EPYC).", "r²SCAN+rVV10 relaxation of a molecule in the DFT code, with the learned potential PET-MAD choosing the steps (3 atoms): 24 s on 8 vCPUs (AMD EPYC).", "r²SCAN+rVV10 single point of a molecule in the DFT code, with a search for lower electronic states (3 atoms): 23 s on 8 vCPUs (Intel Xeon).", "rev-vdW-DF2 single point of a molecule in the DFT code, with a search for lower electronic states (3 atoms): 21 s on 8 vCPUs (AMD EPYC).", "optB88-vdW single point of a molecule in the DFT code, with a search for lower electronic states (3 atoms): 21 s on 8 vCPUs (AMD EPYC).", "RPBE single point of a molecule in the DFT code, with a search for lower electronic states (3 atoms): 13 s on 8 vCPUs (AMD EPYC).", "rev-vdW-DF2 single point, with a search for lower electronic states (148 atoms): 1,098 s on 16 vCPUs (AMD EPYC).", "optB88-vdW single point, with a search for lower electronic states (148 atoms): 995 s on 16 vCPUs (AMD EPYC).", "RPBE single point, with a search for lower electronic states (148 atoms): 1,013 s on 16 vCPUs (AMD EPYC).", "rev-vdW-DF2 single points on 3 structures in the DFT code, with a search for lower electronic states (148 atoms): 3,985 s on 16 vCPUs (AMD EPYC).", "optB88-vdW single points on 3 structures in the DFT code, with a search for lower electronic states (148 atoms): 3,429 s on 16 vCPUs (AMD EPYC).", "RPBE single points on 3 structures in the DFT code, with a search for lower electronic states (148 atoms): 2,834 s on 16 vCPUs (Intel Xeon).", "rev-vdW-DF2 single points on 2 structures in the DFT code, with a search for lower electronic states (148 atoms): 4,357 s on 16 vCPUs (Intel Xeon).", "optB88-vdW single points on 2 structures in the DFT code, with a search for lower electronic states (148 atoms): 6,575 s on 16 vCPUs (Intel Xeon).", "RPBE single points on 2 structures in the DFT code, with a search for lower electronic states (148 atoms): 1,250 s on 16 vCPUs (AMD EPYC).", "r²SCAN+rVV10 force constants by finite differences in the DFT code, 4 runs (145 to 148 atoms): 316 to 2,386 s each on 16 vCPUs (AMD EPYC).", "r²SCAN+rVV10 force constants by finite differences in the DFT code (3 atoms): 94 s on 8 vCPUs (AMD EPYC)."]}